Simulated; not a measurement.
{"formula": "BaSn2S5", "space_group": "Pccn", "property": "an insulator's band gap by Slater's half-occupation idea, a semilocal stand-in for GW", "method": {"name": "the DFT-1/2 method, starting from the crystal as relaxed in r²SCAN+rVV10", "program": "VASP 6.6.1; Quantum ESPRESSO 7.5 for the free atoms' tabulated potentials", "run_in": "PBEsol-1/2", "in_general": "Ferreira, Marques and Teles's method (2008) adds to PBEsol the change in an atom's potential on losing half an electron, cut off to give the widest gap. It is self-consistent, without spin–orbit coupling. Against Tran and Blaha's measured gaps (2017), ours average 0.3 eV too wide for 32 semiconductors (at worst 1.0), and too narrow for five wide-gap oxides (0.5), seven wide-gap halides (1.0), and copper(I) oxide and halides (0.9). Quantum ESPRESSO's atomic code gives that change in the potential, and VASP the levels. Our own scripts trim the change, add it to the PAW data, choose the shells and radii, and find the band edges.", "caveats": ["Its base functional and its rule for d shells were kept here partly because the alternatives overshot measured gaps further, and this crystal may have been among those compared."]}, "structure": {"cell": {"a": 6.673, "b": 10.693, "c": 11.352}, "sites": [["Ba", "4c", 0.25, 0.25, 0.1979], ["Sn", "8e", 0.2463, 0.5597, 0.4716], ["S", "4d", 0.25, 0.75, 0.3438], ["S", "8e", 0.0499, 0.5287, 0.6505], ["S", "8e", 0.0708, 0.1357, 0.4364]], "relaxed_in": "r²SCAN+rVV10", "starting_structure": "a measured one from the Crystallography Open Database"}, "values": {"band_gap_in_PBEsol-1/2_in_eV": 2.44, "excess_of_the_least_direct_gap_over_the_band_gap_in_PBEsol-1/2_in_eV": 0.06}, "notes_on_the_results": {"notes": ["Band gap in PBEsol-1/2, by VASP, on the structure that r²SCAN+rVV10 gave: 2.44 eV, indirect, from a point near k = (0, 0, 0.39) to Γ. At their nearest, the two edges' k-points lie 0.22 Å⁻¹ apart. The least direct gap is 2.50 eV, at Γ. Here k is in the reciprocal axes of the conventional cell.", "In plain PBEsol, the valence top's projection on the atoms' orbitals is 90% S p. Half an electron was taken from S 3p.", "The radius was scanned on a coarser k-mesh, where plain PBEsol gives a gap of 1.52 eV. With S 3p's potential cut off at 1.57, 1.83 and 2.14 Å, the gap is 2.21, 2.42 and 2.34 eV, so 1.90 Å was taken, at the peak of a curve through those.", "With the correction, the projection is 93% S p at the valence top, and 44% Sn s, 37% S p and 13% S s at the conduction bottom.", "Band gap in r²SCAN+rVV10 itself, by our DFT code in the ground state: 1.97 eV, indirect, from a point near k = (0, 0, 0.39) to Γ."]}, "run_times": {"this_calculation": ["VASP, PBEsol-1/2 ground state and band-edge search, with the coarser runs that choose the correction (32 atoms, 12 k-points): 42 min on 16 vCPUs (AMD EPYC)."]}}